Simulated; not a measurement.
{"step": "hfac* + CH3OH* → Hhfac* + CH3O*", "abbreviations": {"Hhfac": "hexafluoroacetylacetone (enol), C5H2O2F6", "hfac": "hexafluoroacetylacetonate, C5HO2F6"}, "face": "Ir(100)", "about": "Part of a network of reactions for the thermal atomic layer deposition of Ir on itself. The slab was cut from the crystal at rev-vdW-DF2's lattice (a = 3.859 Å), and is 7.7 Å thick, with its lowest 60% of atoms held. In rev-vdW-DF2 its surface energy is 22% above that of the lowest face that was tried, (111). In rev-vdW-DF2's tests of this slab with Cl, CO and an adatom, a finer k-mesh than the energies' moved an energy of adsorption by up to 0.009 eV (0.5%), a wider cell (where the site was the same) by 0.02 eV (0.9%), and more held layers by 0.06 eV (3.3%), where the percentages are of those energies' mean size. This face is as it was cut. A real clean Ir(100) takes on a denser, nearly hexagonal top layer, which many adsorbates undo, and which wasn't calculated.", "method": "Plane-wave PAW DFT in our DFT code. rev-vdW-DF2 made the structures and vibrations, from starts that learned potentials proposed, and r²SCAN+rVV10, optB88-vdW and RPBE are single points on those structures. optB88-vdW is close kin to rev-vdW-DF2, so their agreement shows little, and RPBE has no dispersion, so it binds large fragments too weakly. A star marks what is adsorbed. Each fragment is alone in its cell on a clean face, where a film that grows is crowded and rough. Energies are electronic, with no zero-point energy unless they say so. The slab is Ir125, with its lowest 75 atoms held, in a cell of 1.86 nm² by 25 Å, with a dipole correction. Its k-mesh is 2×2 shifted for structures and 3×3 shifted for energies, which are extrapolated from a Gaussian smearing of 0.2 eV. Each energy had a search for lower electronic states. rev-vdW-DF2's also tested for a magnet, and the other methods have spin only where it found one. Wavenumbers are with the slab held still, so by the reduced mass the stretch of a bond to one of its atoms is too low, by up to about half where that atom is much the lighter. Reactants and products are each at their lowest found, and apart, from runs that aren't among those timed here. Atoms count as bonded within 1.22 times the sum of their covalent radii plus 0.1 Å, and hollows of different stacking aren't told apart.", "search": "The learned potential PET-MAD began 18 scans and 40 guesses with the bonds half made, and refined the lowest, which it also tried at 24 other places. Another learned potential climbed from 32 copies of the lowest tops. DFT tried 1 of the lowest paths, and a lower one may exist. Moves between sites and conformers are taken to be faster than the step. One calculator jumped between all these structures, which is the likely cause of any warning on its trajectory's energy.", "known_errors": ["Against 15 barriers of small molecules on Ru, Rh, Ir and NiAl, derived from measurements (three are those of functionals that match molecular beams, one of them RPBE), the mean absolute error was 0.41 eV (46% of the mean size) in rev-vdW-DF2, 0.50 (55%) in r²SCAN+rVV10, 0.35 (39%) in optB88-vdW and 0.16 (18%) in RPBE. On average rev-vdW-DF2 put the 7 from the gas 0.56 eV (77%) too low, the 5 splittings on the surface 0.29 eV (31%) too low and the 3 recombinations 0.28 eV (22%) too high. In rev-vdW-DF2, 29 differences between them of over 0.2 eV (0.87 on average) were 58% off, and 86% had the right sign. So rev-vdW-DF2 missed our pass mark (0.2 eV and 25%, with differences under 50% off and 85% right in sign). RPBE met it. Trends between faces are barely tested. No measured case had a halogen, a precursor or a large ligand, or was on Mo or a silicide.", "A random 162 steps were searched again on PET-MAD alone, about three times as hard and from another seed. In rev-vdW-DF2 its top was over 0.1 eV lower (about 14% of a typical barrier) in 24, and that much higher in 11. Only 10 of the lower ones were converged saddles that lead to the products, and those were at most 0.5 eV lower.", "As a test of the program alone, VASP made r²SCAN+rVV10 single points on the same structures for 1099 steps of smaller fragments without spin. Its barriers differed from our DFT code's by a mean 0.004 eV (0.6% of their mean size), and by at most 0.03."], "outcome": "The top is a saddle that was converged on DFT's forces, with a negative curvature along its mode. DFT relaxations from its two sides gave the structures before and after it. Those could stop at 0.05 eV/Å, so either may be a shelf and no true minimum.", "top_above_the_reactants_eV": {"rev-vdW-DF2": 0.36, "r²SCAN+rVV10": 0.39, "optB88-vdW": 0.38, "RPBE": 0.83, "range": "0.47 eV, 96% of their mean size (0.03 eV without RPBE)"}, "reaction_energy_eV": {"rev-vdW-DF2": -0.34, "r²SCAN+rVV10": -0.4, "optB88-vdW": -0.32, "RPBE": -0.08, "range": "0.32 eV, 112% of their mean size (0.08 eV without RPBE)", "signs": "agree"}, "rates": {"about": "By transition-state theory, at kT/h over the highest in free energy of the top and the two sides, with no tunnelling, diffusion or count of equivalent paths. Where two fragments meet, a constant is per site, and is to be multiplied by both coverages. The adsorbate's atoms vibrate harmonically on a rigid slab, with imaginary modes and those under 50 cm⁻¹ raised to that, which understates the entropy of what is loosely bound.", "°C": [200, 300, 400], "forward": {"rev-vdW-DF2_zero_point_change_to_the_top_eV": -0.14, "rev-vdW-DF2_prefactor_over_the_top_at_300_°C_per_s": "2.1e+11", "log10_rate_constant_per_s": {"rev-vdW-DF2": [8.9, 9.3, 9.6], "r²SCAN+rVV10": [8.7, 9.1, 9.5], "optB88-vdW": [8.7, 9.2, 9.5], "RPBE": [3.9, 5.2, 6.1], "range": [5.0, 4.1, 3.5], "range_without_RPBE": [0.2, 0.2, 0.1]}}, "backward": {"rev-vdW-DF2_zero_point_change_to_the_top_eV": -0.13, "rev-vdW-DF2_prefactor_over_the_top_at_300_°C_per_s": "4.2e+12", "log10_rate_constant_per_s": {"rev-vdW-DF2": [6.5, 7.6, 8.4], "r²SCAN+rVV10": [5.5, 6.8, 7.7], "optB88-vdW": [6.5, 7.6, 8.4], "RPBE": [4.1, 5.7, 6.8], "range": [2.4, 1.9, 1.6], "range_without_RPBE": [1.0, 0.8, 0.7]}}}, "in_rev-vdW-DF2": {"apart": {"hfac*": "O to 1 Ir (×2); C to 1 Ir (×2); C to 2 Ir", "CH3OH*": "O to 1 Ir", "CH3O*": "O to 2 Ir", "Hhfac*": "O to 1 Ir (×2); C to 1 Ir (×2); C to 2 Ir"}, "along_the_path": {"before": {"eV_against_the_top_on_the_structures_mesh": -0.26, "parting_O19–H20_Å": 1.0, "forming_O6–H20_Å": 1.76, "bonded": "O to 2 Ir; C to 1 Ir (×3); O to 1 Ir (×2)"}, "top": {"eV_against_the_top_on_the_structures_mesh": 0.0, "parting_O19–H20_Å": 1.21, "forming_O6–H20_Å": 1.27, "bonded": "O to 2 Ir (×2); C to 1 Ir (×3); O to 1 Ir"}, "after": {"eV_against_the_top_on_the_structures_mesh": -0.2, "parting_O19–H20_Å": 1.87, "forming_O6–H20_Å": 1.01, "bonded": "O to 2 Ir (×2); C to 1 Ir (×3); O to 1 Ir"}}, "at_the_top": {"bonds_to_the_slab_Å": {"O1–Ir(s)": [2.15, 2.28], "C2–Ir(s)": [2.1], "C3–Ir(s)": [2.1], "C5–Ir(s)": [2.17], "O6–Ir(s)": [2.18], "O19–Ir(s)": [2.18, 2.3]}, "own_bonds_Å": {"O1–C2": 1.46, "C2–C3": 1.52, "C3–C5": 1.55, "C5–O6": 1.42, "C5–C7": 1.54, "C7–F8": 1.35, "C7–F9": 1.36, "C7–F10": 1.36, "C2–C11": 1.54, "C11–F12": 1.36, "C11–F13": 1.35, "C11–F14": 1.35, "C15–O19": 1.46, "O19–H20": 1.21}, "bader_charge_e": -1.24, "bader_charges_e": {"O1": -0.87, "C2": 0.34, "C3": -0.11, "C5": 0.4, "O6": -0.97, "C7": 1.74, "F8": -0.64, "F9": -0.61, "F10": -0.64, "C11": 1.76, "F12": -0.62, "F13": -0.64, "F14": -0.63, "C15": 0.42, "O19": -1.02}, "work_function_eV": {"clean": 5.81, "with_it": 5.66}, "d_band_centre_of_the_bonded_atoms_when_clean_eV": -2.03, "largest_move_of_a_slab_atom_Å": 0.1, "wavenumbers_cm-1": "934i 53 63 66 68 78 86 105 137 138 171 185 209 229 246 253 258 295 352 360 380 392 434 445 487 505 532 534 547 581 599 666 689 699 757 779 864 896 935 947 1025 1050 1063 1079 1108 1115 1130 1140 1171 1177 1281 1400 1407 1423 1430 1471 2945 2968 3030 3054", "structure_Å": "O1 0.00 0.00 1.63; C2 0.37 1.40 1.82; C3 -0.84 2.32 1.90; H4 -1.62 1.91 2.57; C5 -0.86 3.87 1.95; O6 0.35 4.62 2.03; C7 -1.76 4.30 3.13; F8 -2.97 3.71 3.08; F9 -1.18 3.94 4.31; F10 -1.95 5.64 3.18; C11 1.27 1.40 3.07; F12 0.54 1.06 4.17; F13 2.29 0.52 2.99; F14 1.80 2.62 3.30; C15 0.09 7.88 2.93; H16 1.02 7.62 3.46; H17 -0.79 7.69 3.56; H18 0.12 8.93 2.61; O19 -0.01 7.04 1.74; H20 0.11 5.86 1.99; Ir(s) -1.50 -0.72 0.08; Ir(s) 1.28 -0.75 0.07; Ir(s) 1.26 1.96 0.00; Ir(s) -1.52 2.01 -0.06; Ir(s) -1.54 4.63 0.04; Ir(s) 1.29 4.65 0.05; Ir(s) -1.54 7.44 0.07; Ir(s) 1.32 7.45 0.06"}}, "notes": ["Whatever has over nine atoms other than H is in a wider cell than the rest. Each energy is taken against its own cell's clean slab."], "run_times": ["a search for a fragment's poses with the learned potential PET-MAD (139 atoms): 1,289 s on 16 vCPUs (AMD EPYC).", "a search for a step's saddles with the learned potential PET-MAD (145 atoms): 3,569 s on 16 vCPUs (Intel Xeon).", "rev-vdW-DF2 search for a saddle and its ends in our DFT code, with the learned potential PET-MAD choosing the steps (145 atoms): 967 s on 16 vCPUs (AMD EPYC).", "rev-vdW-DF2 relaxation of a slab in our DFT code (125 atoms): 186 s on 16 vCPUs (Intel Xeon).", "a run of our DFT code that needed more memory, 2 runs (125 to 145 atoms): 266 to 450 s each on 16 vCPUs (AMD EPYC, Intel Xeon).", "rev-vdW-DF2 single point on a slab in our DFT code, with a search for lower electronic states, 2 runs (125 to 145 atoms): 470 to 863 s each on 32 vCPUs (AMD EPYC, Intel Xeon).", "r²SCAN+rVV10 single point on a slab in our DFT code, with a search for lower electronic states, 2 runs (125 to 145 atoms): 405 to 718 s each on 16 vCPUs (AMD EPYC).", "optB88-vdW single point on a slab in our DFT code, with a search for lower electronic states, 2 runs (125 to 145 atoms): 155 to 312 s each on 16 vCPUs (AMD EPYC, Intel Xeon).", "RPBE single point on a slab in our DFT code, with a search for lower electronic states, 2 runs (125 to 145 atoms): 199 to 231 s each on 16 vCPUs (AMD EPYC, Intel Xeon).", "rev-vdW-DF2 single point on a slab in our DFT code, with a search for lower electronic states (125 atoms): 291 s on 16 vCPUs (Intel Xeon).", "searches for saddles and their ends with a learned potential, and not DFT (145 atoms): 25 s on one shared H100.", "rev-vdW-DF2 force constants of an adsorbate by finite differences in our DFT code, 4 runs (145 atoms): 1,465 to 2,915 s each on 16 vCPUs (AMD EPYC, Intel Xeon)."]}